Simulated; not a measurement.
{"formula": "Cu2TeS", "space_group": "P-4m2", "property": "orbital make-up of the electronic states", "method": {"name": "r²SCAN, with Löwdin's projections of the states", "program": "our DFT code", "known_error": "In our tests on 61 crystals, our DFT code and VASP agreed within 0.05 eV on a centre and 1 point on a share nine times in ten, but another choice of orbitals often changes a share by 10 to 60% of itself, and typically moves a centre by 0.1 eV, or by 0.3 for an early metal's d and 0.7 for a metal's p."}, "notes": ["Our DFT code projects the states on free atoms' orbitals, made orthogonal by Löwdin's method, and our own script averages over energy, so counts and shares are approximate.", "A shell's centre is the mean energy of the middle 80% of its filled states, over all its element's atoms, and its marks are the means around their 10% and 90% points. Its count includes its share of the bonds, so a formally empty shell has one too.", "Energies are from the Fermi level, and states are counted down to −12 eV, or −17 for Te 5s, Te 5p and S 3p. A shell may have gaps between its marks, so its centre is a mean and needn't be a level. Weight in a distant band can pull a mark far out, and the centre too.", "Densities of states are of both spins, and are converged to about 5%, except beside narrow peaks and in dips. Those at the Fermi level are averaged over about 0.1 eV, so beside a steep edge they take in its tail.", "The rest of the states lies in shells that aren't named, such as most elements' outer s, or in no orbital, as between the atoms. Most metals' empty p shells aren't projected on, so their neighbours' counts and shares take in part of that weight.", "These states are calculated without spin–orbit coupling, which would split Te 5p."], "values": {"filled_shells": {"Cu 3d": {"electrons_per_atom": 9.6, "centre_eV": -2.69, "lower_mark_eV": -4.2, "upper_mark_eV": -1.2}, "Te 5s": {"electrons_per_atom": 1.8, "centre_eV": -11.49, "lower_mark_eV": -11.9, "upper_mark_eV": -7.6}, "Te 5p": {"electrons_per_atom": 4.4, "centre_eV": -2.99, "lower_mark_eV": -5.2, "upper_mark_eV": -0.5}, "S 3p": {"electrons_per_atom": 4.9, "centre_eV": -3.58, "lower_mark_eV": -5.4, "upper_mark_eV": -0.6}}, "states_at_the_fermi_level_per_eV_per_atom": 0.57, "mean_states_per_eV_per_atom_in_ranges_from_the_fermi_level": {"−1.5 to 0 eV": 0.91, "−0.3 to 0 eV": 0.71, "0 to 0.3 eV": 0.51, "0 to 1.5 eV": 0.33}, "shares_at_the_fermi_level_percent": {"Te 5p": 40, "Cu 3d": 33, "S 3p": 22, "Te 5s": 1, "the rest": 5}, "states_at_the_fermi_level_per_eV_per_atom_of_its_element": {"Cu 3d": 0.37, "Te 5s": 0.016, "Te 5p": 0.92, "S 3p": 0.49}}, "structure": {"cell": {"a": 3.81, "c": 5.689}, "sites": [["Cu", "2g", 0, 0.5, 0.2967], ["Te", "1a", 0, 0, 0], ["S", "1c", 0.5, 0.5, 0.5]], "relaxed_in": "r²SCAN", "starting_structure": "a calculated one from the Alexandria database"}, "ground_state": {"method": "r²SCAN", "program": "our DFT code", "energy_above_hull_meV_per_atom": 1, "magnetic_order": "none"}, "notes_on_the_results": {"notes": ["Within 1.5 eV of the Fermi level the density of states, per eV and atom and averaged over about 0.1 eV, is highest (1.01) at −0.75 eV. It stays above half of that from −2.93 to +0.18 eV, which reaches beyond those 1.5 eV. Within 1.5 eV of the Fermi level it is lowest (0.005) at the upper end of that range."]}, "run_times": {"this_property": ["Our DFT code, r²SCAN single point with density of states (4 atoms, 486 k-points, 3,468-point k-mesh for the density of states): 33 s on 4 vCPUs (AMD EPYC)."]}}